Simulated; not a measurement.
{"formula": "CaAu8Sn3", "space_group": "R3m", "property": "Mössbauer parameters", "of": {"nucleus": "119Sn"}, "method": {"name": "r²SCAN", "program": "dft", "known_error": "In our tests its isomer shifts missed 27 measured ones by 0.12 mm/s on average, and its splittings were typically a quarter off, and too large for tin(II)."}, "notes": ["The parameters are for atoms at rest. Velocities are for the γ ray of 23.87 keV. The splitting has the sign of eQVzz, for the excited level's tabulated quadrupole moment Q of −132 mb (Stone, IAEA, INDC(NDS)-0833, 2021). A site's number counts its element's sites in the structure's order.", "The isomer shift is against CaSnO₃ or SnO₂, from the density at the nucleus by a straight line that is fitted to the measured shifts of 27 sites. How well it ranks similar crystals hasn't been tested.", "Spin–orbit coupling is left out, which can move the gradients at and beside Au and Sn. In our tests it moved some heavy elements' by next to nothing, and Bi's in Bi₂Se₃ by over half."], "values": {"sites": {"Sn1": {"isomer_shift_mm_per_s": 2.71, "quadrupole_splitting_mm_per_s": -0.28, "Vzz_1e21_V_per_m2": 3.41, "asymmetry": 0, "Vzz_axis": "along c (towards a neighbouring Sn)"}, "Sn2": {"isomer_shift_mm_per_s": 3.06, "quadrupole_splitting_mm_per_s": 0.22, "Vzz_1e21_V_per_m2": -2.64, "asymmetry": 0, "Vzz_axis": "along c (towards a neighbouring Sn)"}, "Sn3": {"isomer_shift_mm_per_s": 2.81, "quadrupole_splitting_mm_per_s": 0.42, "Vzz_1e21_V_per_m2": -5.09, "asymmetry": 0, "Vzz_axis": "along c (towards a neighbouring Ca)"}}, "mean_isomer_shift_mm_per_s": 2.86}, "structure": {"cell": {"a": 5.589, "c": 27.656}, "sites": [["Ca", "3a", 0, 0, 0], ["Au", "3a", 0, 0, 0.1891], ["Au", "3a", 0, 0, 0.6882], ["Au", "9b", 0.166, 0.834, 0.2731], ["Au", "9b", 0.1674, 0.8326, 0.7709], ["Sn", "3a", 0, 0, 0.3867], ["Sn", "3a", 0, 0, 0.5057], ["Sn", "3a", 0, 0, 0.8716]], "relaxed_in": "r²SCAN", "starting_structure": "a calculated one from the Alexandria database"}, "ground_state": {"method": "r²SCAN", "program": "dft", "energy_above_hull_meV_per_atom": 112, "magnetic_order": "none"}, "notes_on_the_results": {"notes": ["At Sn2, a coarser mesh of k-points changes the quadrupole splitting by 0.02 mm/s.", "At Sn3, a coarser mesh of k-points changes the quadrupole splitting by 0.04 mm/s.", "By Löwdin's projections, Sn1's valence shell holds 1.73 s and 2.80 p electrons, of which the p orbital along the axis of Vzz holds 0.86 electrons, and the two across it 0.97 each on average; Sn2's valence shell holds 1.79 s and 2.49 p electrons, of which the p orbital along the axis of Vzz holds 0.85 electrons, and the two across it 0.82 each on average; Sn3's valence shell holds 1.76 s and 2.74 p electrons, of which the p orbital along the axis of Vzz holds 1.00 electrons, and the two across it 0.87 each on average. These counts move charge from anions to cations, so they compare only between sites with like neighbours, and to about 0.03 electron. In our tests an imbalance of under 0.2 electron followed the gradient poorly. In a few test crystals an s electron was worth about +3.6 mm/s of shift, and a p electron −0.4."]}, "run_times": {"this_property": ["r²SCAN single point with electric field gradients (12 atoms, 864 k-points): 33 s on 16 vCPUs (Intel Xeon).", "r²SCAN single point with electric field gradients (12 atoms, 392 k-points): 67 s on 4 vCPUs (Intel Xeon).", "r²SCAN single point (12 atoms, 392 k-points): 90 s on 4 vCPUs (Intel Xeon).", "Together these used 19 vCPU-minutes."]}}